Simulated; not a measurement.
{"property": "migration barrier of a dopant or an impurity", "host": "ZnTe", "host_structure": "zinc-blende", "guest": "W", "defect": "interstitial W", "charge": 0, "unpaired_electrons": 4, "choice_of_charge": "A rough first look in r²SCAN tried the charges +4, +3, +2, +1 and 0. This one was taken as the lowest of those over part of the gap. It needn't be the stable one at a given Fermi level.", "definition": "The highest point of the lowest path that was found on which the guest can travel without end in at least one direction, counted from the defect's lowest form (a form is a relaxed local minimum), at a fixed charge and spin. As for diffusion in equilibrium, the path needn't pass through that form, though a guest that starts there has to get out of it first. The guest may take a host atom's site while that atom stays beside it (within 3.3 Å for the lowest form, unless the path has a lower one, and about 4.7 Å on the way, or 0.3 Å more in the larger cell). It leaves out the energy to form the defect, and any trapping at others.", "method": "Plane-wave PAW DFT in our DFT code, on the host's r²SCAN lattice, with the supercell fixed and all atoms free. Forms were relaxed from many starts and joined by climbing-image elastic bands, in r²SCAN at 420 eV, in 64 sites with 2×2×2 k-points. The search then went on from its low forms and hops in 128 sites with one mean-value k-point. In all it took 291 relaxations and 170 bands in r²SCAN. r²SCAN's barrier is from single points on the deciding structures, at 520 eV with 2×2×2 k-points. HSE06's adds to each of those the change from r²SCAN to HSE06 in the 64-site cell, where both relaxed the forms and the bands. HSE06 had no search of its own. The number of unpaired electrons was held, and a path on which it changes could be lower. There is no zero-point, thermal, spin–orbit or added dispersion term.", "known_errors": "Against measured barriers of interstitials, r²SCAN missed 13 in covalent semiconductors, mostly silicon, by 0.11 eV on average (at worst 0.75 too low); 5 of H, Li and He in TiO₂, SnO₂ and In₂O₃ by 0.42 eV on average (at worst 1.15 too low); and 10 loosely measured ones, most in nitrides, by 0.43 eV on average (at worst 1.15 too low). HSE06 did about as well. None was of a halogen or in HfO₂, ZrO₂ or Al₂O₃, and a measured barrier can include trapping or be along a harder direction. The search can miss a lower form or path. A second one, with other random starts and twice the effort, moved 3 of 97 barriers by over 0.1 eV. VASP, on the same structures, came within 0.02 eV of 18 r²SCAN barriers of closed-shell defects in hosts with a gap, on average, and 0.11 at worst.", "doubts": ["Some of these results are doubtful; see the notes after them."], "migration_barrier_eV": {"r2SCAN": 0.79, "HSE06": 0.85}, "r2SCAN_barrier_is_for_travel": "in all three dimensions", "directions": {"about": "These are r²SCAN's as relaxed, and those by extent count from form A. Directions and planes are in the conventional cell, and stand for their equivalents, which together may span more dimensions than one path does. All but the lowest had a lighter search, and so are upper bounds.", "r2SCAN_barriers_by_extent_of_travel_eV": {"in all three dimensions": 0.82}, "if_it_never_rests_on_a_host_site": {"r2SCAN_barrier_eV": 0.22, "from_a_form_whose_r2SCAN_energy_is_eV": 0.6, "which_is": "W between the sites. Nearest to the guest are 1 Zn at 2.49 Å, 2 Te at 2.72 Å, 2 Zn at 2.87 Å and 1 Te at 2.93 Å."}}, "path": {"about": "Structures and energies here are r²SCAN's as relaxed, before the final single points, and energies count from form A. A letter stands for all of a form's copies by symmetry, and a hop may be taken either way. Up to five of the lowest forms are listed, with those on the path. Other atoms than those named may lie well off their sites. A hop's end can differ from its form's energy, since with few k-points the copies do, and since nearly alike structures count as one form.", "forms": {"A": {"r2SCAN_energy_eV": 0.0, "is": "W on a site of Zn, with a displaced Zn atom 2.5 Å from it. Nearest to the guest are 1 Zn at 2.55 Å and 4 Te at 2.73 to 2.80 Å."}, "B": {"r2SCAN_energy_eV": 0.6, "is": "W between the sites. Nearest to the guest are 1 Zn at 2.49 Å, 2 Te at 2.72 Å, 2 Zn at 2.87 Å and 1 Te at 2.93 Å."}, "C": {"r2SCAN_energy_eV": 0.67, "is": "W between the sites. Nearest to the guest are 4 Zn at 2.61 to 2.78 Å and 3 Te at 2.73 to 2.74 Å."}, "D": {"r2SCAN_energy_eV": 0.82, "is": "W between the sites. Nearest to the guest are 1 Zn at 2.43 Å and 3 Te at 2.74 to 2.77 Å."}}, "hops": [{"hop": 1, "between": ["B", "B"], "largest_moves": "W by 2.6 Å", "r2SCAN_energies_along_it_eV": [0.63, 0.67, 0.75, 0.82, 0.82, 0.73, 0.69, 0.67], "is_the_highest": true}, {"hop": 2, "between": ["B", "B"], "largest_moves": "Te by 0.7 Å and W by 0.5 Å", "r2SCAN_energies_along_it_eV": [0.63, 0.65, 0.77, 0.64, 0.6]}, {"hop": 3, "between": ["B", "B"], "largest_moves": "W by 1.2 Å", "r2SCAN_energies_along_it_eV": [0.6, 0.64, 0.69, 0.64, 0.6]}], "a_sequence_of_hops_that_repeats": [1, 2, 3], "at_the_highest_saddle": "Nearest to the guest are 1 Zn at 2.43 Å and 3 Te at 2.74 to 2.78 Å.", "r2SCAN_top_of_the_lowest_path_found_that_passes_through_A_as_relaxed_eV": 0.99}, "other_spins_with_energies_over_this_lowest_form": [{"unpaired_electrons": 0, "is_a_closed_shell": true, "lowest_form_eV": {"r2SCAN": 0.09, "HSE06": 0.15}, "top_of_its_path_eV": {"r2SCAN": 1.64, "HSE06": 1.85}}, {"unpaired_electrons": 2, "lowest_form_eV": {"r2SCAN_in_the_smaller_cell": 0.31}, "top_of_its_path_eV": {"r2SCAN_in_the_smaller_cell": 1.18}}], "r2SCAN_as_relaxed_by_sites_in_the_supercell_eV": {"64": 0.8, "128": 0.82, "64, for the larger cell's form and saddle": 0.8}, "structures": {"about": "The cells are the host's r²SCAN ones. The atoms are those within 4.5 Å of the guest, in Å from it, as r²SCAN relaxed them. The saddle needn't lie beside the lowest form.", "space_group": "F-43m (216)", "conventional_cell_ang": [[6.114, 0.0, 0.0], [0.0, 6.114, 0.0], [0.0, 0.0, 6.114]], "supercell_ang": [[0.0, 12.227, 12.227], [12.227, 0.0, 12.227], [12.227, 12.227, 0.0]], "lowest_form": ["W 0.00 0.00 0.00", "Zn 1.47 -1.47 -1.48", "Te -1.84 -1.43 -1.43", "Te 1.43 -1.41 1.86", "Te 1.43 1.86 -1.41", "Te -1.61 1.62 1.62", "Zn 2.96 0.34 -2.93", "Zn 2.96 -2.93 0.34", "Zn -0.32 -2.96 -2.96", "Zn -3.27 -2.92 0.18", "Zn -3.27 0.18 -2.92", "Zn -0.16 3.29 -2.92", "Zn -0.16 -2.92 3.29", "Zn 2.94 0.18 3.29", "Zn 2.94 3.30 0.18", "Zn -3.16 0.18 3.18", "Zn -3.16 3.18 0.18", "Zn -0.15 3.18 3.18"], "highest_saddle": ["W 0.00 0.00 0.00", "Zn 1.39 1.43 -1.38", "Te -0.69 -0.59 -2.58", "Te 2.60 -0.56 0.70", "Te -0.64 2.62 0.67", "Zn 0.89 -1.99 2.12", "Zn -2.12 -2.01 -0.88", "Zn -2.11 0.99 2.13", "Te -0.61 -3.58 0.63", "Te -3.70 -0.51 0.63", "Te -0.61 -0.50 3.72"]}, "notes_on_the_results": {"doubts": ["The search reached its limit of time before it had tried every likely hop, so a lower path is likelier than usual."]}, "warnings_in_any_run_including_those_set_aside": {"cutoff_below_recommended": "The cutoff of 420 eV is below the recommended 500 eV.", "changed_orbitals": "An atom's p, d or f electrons moved to other orbitals or atoms between two SCF runs.", "neb_electronic_states": "The barrier may be based on energies from two different electronic states.", "neb_end_point": "The last end point has a residual force of 0.0511 eV/Å, so the barrier from this end point is underestimated.", "barrier_in_doubt": "The path is highest at an end point, so it has no barrier, to the accuracy of force_tolerance.", "band_order_not_read": "Two electronic states cross at the path's highest point.", "excitonic_instability": "This calculation may have missed a lower-energy state that has a band gap or unpaired electrons.", "lost_moment": "An atom or the cell lost its initial magnetic moment."}, "run_times": ["a first look at one charge, with several r²SCAN relaxations side by side, in our DFT code (65 atoms): 3,167 s on 16 vCPUs (AMD EPYC).", "a stretch of the search, which is many r²SCAN relaxations and elastic bands, in our DFT code, 15 runs (65 to 129 atoms): 1,449 to 7,118 s each on 16 vCPUs (AMD EPYC).", "r²SCAN single point, in our DFT code, 12 runs (65 atoms): 47 to 621 s each on 16 vCPUs (AMD EPYC, Intel Xeon).", "a stretch of the search, which is many r²SCAN relaxations and elastic bands, in our DFT code, 13 runs (65 to 129 atoms): 1,603 to 6,977 s each on 32 vCPUs (AMD EPYC).", "r²SCAN single point, at the higher cutoff and on the finer mesh, in our DFT code, 11 runs (129 atoms): 209 to 517 s each on 16 vCPUs (AMD EPYC).", "relaxations in r²SCAN and then in HSE06, in our DFT code, 3 runs (65 atoms): 325 to 1,109 s each on 16 vCPUs (AMD EPYC).", "elastic bands in r²SCAN and then in HSE06, with their ends' relaxations, in our DFT code, 12 runs (65 atoms): 2,037 to 7,622 s each on 32 vCPUs (AMD EPYC, Intel Xeon).", "HSE06 single point, in our DFT code, 2 runs (65 atoms): 856 to 2,318 s each on 16 vCPUs (AMD EPYC, Intel Xeon).", "r²SCAN single points that test a closed shell against spin-polarised states, in our DFT code (129 atoms): 1,071 s on 16 vCPUs (Intel Xeon).", "r²SCAN and HSE06 single points that test a closed shell against spin-polarised states, in our DFT code, 2 runs (65 atoms): 3,066 to 5,186 s each on 16 vCPUs (AMD EPYC, Intel Xeon)."]}